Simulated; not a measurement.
{"formula": "TlSrLaBr6", "space_group": "P-31c", "property": "orbital make-up of the electronic states", "method": {"name": "r²SCAN+rVV10, with Löwdin's projections of the states", "program": "our DFT code", "known_error": "In our tests on 61 crystals, our DFT code and VASP agreed within 0.05 eV on a centre and 1 point on a share nine times in ten, but another choice of orbitals often changes a share by 10 to 60% of itself, and typically moves a centre by 0.1 eV, or by 0.3 for an early metal's d and 0.7 for a metal's p."}, "notes": ["Our DFT code projects the states on free atoms' orbitals, made orthogonal by Löwdin's method, and our own script averages over energy, so counts and shares are approximate.", "A shell's centre is the mean energy of the middle 80% of its filled states, over all its element's atoms, and its marks are the means around their 10% and 90% points. Its count includes its share of the bonds, so a formally empty shell has one too.", "Energies are from the valence-band top, and states are counted down to −12 eV, or −17 for Tl 6s, Tl 6p, La 5d and Br 4p. A shell may have gaps between its marks, so its centre is a mean and needn't be a level. Weight in a distant band can pull a mark far out, and the centre too.", "The shares of the highest filled and the lowest empty state are means over any states that are degenerate with them. Those within 0.3 eV can differ, since a flatter band nearby can outweigh that state.", "The rest of the states lies in shells that aren't named, such as most elements' outer s, or in no orbital, as between the atoms. Most metals' empty p shells aren't projected on, so their neighbours' counts and shares take in part of that weight.", "The empty d shell of Sr is projected on for the shares, and not for the counts.", "The d shells of Sr and La are wide enough to take in part of the neighbours' states, so their weight in the filled states can be too high.", "The f shell of La is empty in the free atom, so its count is mixed in from other states, and its weight in the filled states depends much on the projection.", "r²SCAN puts the empty f levels of La too low, so their share of the lowest empty states can be too high.", "These states are calculated without spin–orbit coupling, which would split Br 4p and Tl 6p.", "The remaining notes are on the crystal's structure and ground state.", "Without spin–orbit coupling, the gap in r²SCAN+rVV10 of a halide of Tl or Pb is typically about 10% too narrow.", "With spin–orbit coupling a gap in r²SCAN+rVV10 is usually too narrow, so it needn't be nearer the real one than the gap without."], "structure": {"cell": {"a": 7.787, "c": 13.344}, "sites": [["Tl", "2b", 0, 0, 0], ["Sr", "2c", "1/3", "2/3", 0.25], ["La", "2d", "2/3", "1/3", 0.25], ["Br", "12i", 0.0089, 0.3677, 0.6257]], "relaxed_in": "r²SCAN+rVV10", "starting_structure": "a calculated one from the Alexandria database"}, "values": {"filled_shells": {"Tl 6s": {"electrons_per_atom": 2.0, "centre_eV": -3.27, "lower_mark_eV": -4.3, "upper_mark_eV": -0.4}, "Tl 6p": {"electrons_per_atom": 0.8, "centre_eV": null, "lower_mark_eV": null, "upper_mark_eV": -1.4}, "La 5d": {"electrons_per_atom": 1.6, "centre_eV": null, "lower_mark_eV": null, "upper_mark_eV": -1.3}, "La 4f": {"electrons_per_atom": 0.2, "centre_eV": -1.25, "lower_mark_eV": -1.9, "upper_mark_eV": -0.6}, "Br 4p": {"electrons_per_atom": 5.5, "centre_eV": -1.62, "lower_mark_eV": -2.5, "upper_mark_eV": -0.8}}, "shares_within_0.3_eV_of_the_valence_band_top_percent": {"Br 4p": 70, "Tl 6s": 26, "La 4f": 1, "La 5d": 1, "Sr 4d": 1, "the rest": 2}, "shares_within_0.3_eV_of_the_conduction_band_bottom_percent": {"La 4f": 96, "Br 4p": 1, "Sr 4d": 1, "Tl 6p": 1, "La 5d": 1, "the rest": 1}, "shares_of_the_highest_filled_state_percent": {"Br 4p": 71, "Tl 6s": 26, "La 4f": 1, "the rest": 1}, "shares_of_the_lowest_empty_state_percent": {"La 4f": 97, "Sr 4d": 1, "Tl 6p": 1, "the rest": 1}}, "ground_state": {"method": "r²SCAN+rVV10", "program": "our DFT code", "energy_above_hull_meV_per_atom": 88, "magnetic_order": "none"}, "notes_on_the_results": {"notes": ["Part of Tl 6p lies far down, among the s bands, which pull its lower mark down to −13.8 eV, and can pull its centre too, which comes out at −4.20 eV, so neither is given as a value.", "Part of La 5d lies far down, among the s bands, which pull its lower mark down to −13.3 eV, and can pull its centre too, which comes out at −3.15 eV, so neither is given as a value."]}, "run_times": {"this_property": ["Our DFT code, r²SCAN+rVV10 single point with density of states, 2 runs (18 atoms, 48 k-points, 405-point k-mesh for the density of states): 23 to 63 s each on 16 vCPUs.", "Of these, the runs added for the analysis of the shells (methods run: r²SCAN+rVV10) used 6.1 vCPU-minutes.", "Of these, the runs added for the analysis of the band edges (methods run: r²SCAN+rVV10) used 17 vCPU-minutes.", "A calculation may also rest on runs that weren't added for it."]}}